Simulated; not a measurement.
{"formula": "CaBi2PdO6", "space_group": "R3", "property": "Bader charges", "method": {"name": "r²SCAN, with Bader's analysis of the density", "program": "our DFT code", "known_error": "In our tests on over 100 crystals, our DFT code's and VASP's mean charges of an element differed by 0.01 e in the median, and by about 0.3 e at most, in perchlorates, where our DFT code's match a calculation with all the electrons."}, "notes": ["A Bader charge is not an oxidation state: in a salt it's usually smaller, and in an alloy it also counts how the atoms share the space.", "Our own script averages the atoms' charges, and gives any maximum of the density on a bond between two like atoms of a non-metal or metalloid to those atoms.", "The values leave out spin–orbit coupling.", "The remaining notes are on the crystal's structure and ground state.", "In our tests on compounds of Rh, Ir, Pd, Pt or Au with oxygen or a halogen, the gap in r²SCAN was typically 30 to 50% narrower than HSE06's, which may itself be too wide."], "structure": {"cell": {"a": 5.8, "c": 14.47}, "sites": [["Ca", "3a", 0, 0, 0], ["Bi", "3a", 0, 0, 0.2189], ["Bi", "3a", 0, 0, 0.7254], ["Pd", "3a", 0, 0, 0.5151], ["O", "9b", 0.0062, 0.4121, 0.7779], ["O", "9b", 0.0457, 0.7636, 0.602]], "relaxed_in": "r²SCAN", "starting_structure": "a calculated one from the Alexandria database"}, "values": {"mean_charges_e": {"Ca": 1.57, "Bi": 1.9, "Pd": 1.5, "O": -1.14}, "mean_basin_volumes_Å3": {"Ca": 11.0, "Bi": 19.2, "Pd": 11.2, "O": 13.3}}, "ground_state": {"method": "r²SCAN", "program": "our DFT code", "energy_above_hull_meV_per_atom": 58, "magnetic_order": "none"}, "run_times": {"this_property": ["Our DFT code, r²SCAN single point with Bader charges (10 atoms, 320 k-points): 16 s on 4 vCPUs (AMD EPYC)."]}}